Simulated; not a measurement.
{"material": "amorphous SiO₂/largely crystalline HfO₂ with an oxide layer of 75% Mg and 25% Y", "family": "dipole layers between amorphous silica and largely crystalline hafnia", "design": {"dopant": "Mg", "codopant": "Y", "share": 25}, "added_cations_1e14_per_cm2": {"Mg": 5.44, "Y": 1.81}, "method": "Learned potentials made this structure. NEP89 quenched the two films, and PET-MAD relaxed them, and then, with every mass set to 25 u, melted the middle of the stack at 5000 K, held it at 3200 K for 4.5 ps, cooled it to 1400 K in 9 ps and then to 100 K, and relaxed it. r²SCAN at 500 eV (PAW, Γ point, dipole correction) then relaxed it for up to 12 steps, towards 0.12 eV/Å. Atoms tagged 0 stayed where the potentials put them, and those tagged 2 moved as one body. The undoped stacks' and crystalline oxides' values were calculated beforehand in the DFT code, with the same PAW files. A threshold shift is the vacuum step of a blank, which is the same stack with a layer of HfO₂, less this stack's.", "check_against_measurements": "This method missed its check: for six elements, differences between mean shifts were 0.32 V off, where 0.25 was allowed and predicting no change gives 0.44. That supports a large change's direction, and not its size. The other quantities are unchecked. Measured with Y alone, in other stacks: −0.14 V for 0.1 nm of its oxide, and −0.22 V for 0.7 nm (Zheng et al., IEEE Transactions on Electron Devices, 2022).", "limits": "There is no silicon channel, gate metal or fixed charge, and the layer was put at the interface by hand. The potentials have no explicit long-range electrostatics. PET-MAD's energies favour large dipoles more than r²SCAN's do, so it probably exaggerates differences between layers. The slab's free faces can set its gap. The melt's height is fixed by an assumed volume for each oxide, which the added thickness mostly repeats.", "note": "This is one small glass. Its step scatters from glass to glass by 0.6 to 1.2 V, depending on the layer, so only the mean of many is a prediction. A state's shares are as the DFT code divides it among the atoms, and another division would give other shares.", "zero_of_the_shifts": "The blank only adds HfO₂ to HfO₂, which should shift nothing, yet its vacuum step lies 0.26 ± 0.05 V from that of the stack with no layer, for an unknown cause. So the zero of these shifts is unsure by about that much, and those from the blank were mostly more negative than the measured ones.", "threshold_shift_of_all_cells_V": {"mean": -0.3, "standard_error": 0.068, "cells": 128, "mean_from_the_stack_with_no_layer": -0.035}, "r2SCAN": {"vacuum_step_hafnia_less_silica_eV": -0.506, "slab_gap_eV": 4.165, "highest_filled_state_shares": {"Si": 0.01, "O": 0.95, "Hf": 0.01, "Mg": 0.02, "Y": 0.01}, "lowest_empty_state_shares": {"Si": 0.33, "O": 0.63, "Hf": 0.01, "Mg": 0.03, "Y": 0.01}, "threshold_shift_V": -1.002, "largest_force_left_eV_per_angstrom": 0.328, "dopants": {"Mg": {"effective_coordination_number": 4.21, "oxygen_bond_angstrom": 2.027, "share_of_its_oxygens_on_Si": 0.35, "share_of_its_oxygens_on_Hf": 0.7}, "Y": {"effective_coordination_number": 5.22, "oxygen_bond_angstrom": 2.272, "share_of_its_oxygens_on_Si": 0.22, "share_of_its_oxygens_on_Hf": 0.67}}, "Si_O_Si_bridges": 41, "oxygens_on_one_Si": 13, "O_O_bonds": 0}, "structure_from_the_learned_potentials": {"cell_angstrom": [10.5, 10.5, 29.0], "elements": "Si O O O O O O Si O Si O O Si O Si Si O O O O O O O Si O Si Si Si O Si O O Si O Si O O O Si Si O O O O O O Si Si O O O O O O Si Si O O O O O Si Si O O O O Si O Si O Si O Hf Hf O Hf Hf Hf O O Hf Hf O O Hf Hf O Hf O O O O O O O Hf O Hf Hf O O O Hf O O O O O O Hf O O Hf O O O Hf O O O Hf O O O Hf O Hf O O O O O O O Hf Hf O Hf Hf O O O O Mg O Y O O O Mg Mg Mg Mg O Mg O O O O Y", "tags": "00010101010100010110011010101001110000010110100111100011001011001011111012222121222122121121212221111221221122111111122222211221112121211221211111111111111111111", "positions_angstrom": [[4.192, 7.309, 6.606], [10.113, 2.678, 7.282], [5.676, 0.878, 5.484], [3.445, 4.855, 12.799], [7.445, 2.252, 6.99], [4.148, 7.43, 12.555], [2.158, 2.069, 6.761], [4.854, 8.794, 12.056], [2.629, 6.923, 6.379], [3.743, 10.038, 14.266], [1.363, 6.406, 8.707], [2.325, 6.49, 11.054], [7.486, 5.762, 8.941], [6.693, 7.176, 8.827], [5.198, 10.013, 6.303], [8.542, 0.296, 10.151], [8.448, 8.192, 6.74], [7.543, 5.254, 10.497], [7.892, 8.679, 15.562], [10.499, 6.681, 6.339], [5.989, 3.708, 5.616], [3.526, 3.075, 10.777], [10.316, 5.608, 10.929], [3.377, 1.341, 7.556], [9.893, 0.26, 11.037], [1.363, 6.176, 7.079], [10.419, 1.579, 11.889], [5.959, 2.256, 6.366], [3.879, 8.598, 14.952], [1.162, 3.162, 7.442], [6.44, 9.789, 7.324], [0.271, 1.291, 13.45], [1.092, 6.02, 10.204], [7.316, 0.314, 11.204], [8.837, 1.728, 7.587], [5.156, 6.067, 6.247], [8.263, 9.516, 9.143], [6.666, 4.734, 7.986], [5.213, 7.354, 9.444], [10.296, 1.536, 14.973], [4.788, 8.552, 5.7], [5.704, 3.897, 11.762], [5.036, 5.999, 10.335], [4.737, 2.256, 7.466], [8.661, 9.754, 13.294], [1.644, 3.34, 8.998], [6.424, 5.077, 6.392], [7.254, 10.354, 12.768], [9.563, 8.917, 17.887], [6.256, 9.049, 12.795], [9.448, 2.804, 11.733], [8.926, 6.031, 8.257], [8.643, 1.626, 9.194], [3.774, 10.405, 6.972], [4.187, 3.476, 12.2], [6.129, 5.392, 11.405], [4.245, 7.67, 8.204], [7.83, 5.786, 5.892], [5.031, 8.626, 10.45], [1.404, 4.589, 6.756], [10.384, 8.279, 14.674], [9.15, 9.325, 14.786], [8.938, 6.659, 6.746], [8.978, 0.225, 6.974], [2.205, 10.418, 14.7], [2.813, 1.052, 9.054], [9.189, 2.684, 15.002], [2.339, 2.263, 10.054], [1.388, 1.802, 11.216], [2.964, 6.38, 12.564], [6.453, 6.251, 12.688], [8.029, 9.513, 7.532], [0.988, 2.041, 16.041], [9.506, 1.352, 23.089], [4.258, 9.185, 21.988], [0.759, 7.746, 23.513], [6.007, 1.35, 23.09], [2.779, 1.163, 16.279], [9.506, 6.601, 23.088], [4.22, 9.771, 19.772], [2.508, 8.068, 21.696], [7.756, 9.188, 21.991], [2.507, 6.598, 23.085], [4.021, 4.176, 19.911], [0.754, 5.305, 23.455], [0.757, 3.934, 21.986], [9.463, 5.286, 19.381], [7.752, 5.308, 23.462], [2.34, 0.182, 19.369], [8.011, 1.078, 18.889], [7.758, 2.5, 23.515], [6.864, 2.206, 16.48], [6.007, 2.82, 21.7], [3.951, 2.918, 16.117], [7.758, 7.749, 23.516], [4.256, 7.746, 23.514], [7.755, 3.938, 21.989], [2.457, 4.428, 17.755], [9.035, 4.531, 15.562], [6.128, 10.427, 19.338], [7.751, 9.301, 19.924], [2.507, 2.818, 21.694], [4.255, 2.497, 23.514], [6.429, 6.076, 14.733], [7.752, 0.058, 23.464], [9.495, 0.098, 21.504], [0.475, 1.197, 19.023], [6.578, 4.182, 14.692], [0.759, 2.496, 23.513], [2.502, 0.094, 21.503], [2.435, 5.594, 19.409], [9.287, 3.954, 17.708], [7.823, 6.195, 16.226], [4.338, 3.292, 18.144], [0.722, 4.1, 19.857], [4.743, 6.238, 15.744], [4.05, 6.692, 18.922], [0.757, 9.184, 21.987], [9.506, 8.072, 21.7], [6.002, 0.097, 21.504], [0.754, 0.055, 23.457], [4.257, 3.935, 21.987], [2.503, 5.344, 21.502], [6.143, 8.98, 17.822], [6.004, 4.368, 18.021], [6.007, 6.598, 23.088], [6.001, 5.347, 21.502], [7.861, 7.959, 17.473], [6.768, 1.068, 13.673], [0.885, 9.284, 19.818], [4.257, 0.055, 23.459], [7.876, 4.028, 19.933], [6.008, 8.071, 21.7], [5.55, 1.805, 18.838], [9.494, 5.348, 21.503], [5.766, 2.296, 14.84], [7.435, 2.895, 18.21], [9.506, 2.822, 21.7], [2.507, 1.348, 23.087], [9.532, 10.359, 19.362], [4.256, 5.304, 23.458], [0.618, 6.521, 19.044], [7.898, 6.542, 18.946], [2.82, 1.824, 18.265], [0.841, 2.954, 18.172], [1.916, 6.698, 13.738], [4.141, 8.06, 17.138], [3.918, 10.006, 12.636], [0.387, 5.158, 15.506], [4.228, 2.48, 13.404], [8.982, 4.577, 11.939], [1.81, 8.421, 15.017], [5.969, 5.71, 19.49], [0.893, 8.147, 18.014], [4.547, 0.562, 15.26], [10.478, 6.477, 14.043], [2.528, 9.864, 17.489], [9.723, 0.142, 15.569], [2.097, 7.27, 16.653], [8.915, 5.415, 13.714], [2.591, 5.302, 15.74]]}, "structure_after_r2SCAN": {"cell_angstrom": [10.5, 10.5, 29.0], "elements": "Si O O O O O O Si O Si O O Si O Si Si O O O O O O O Si O Si Si Si O Si O O Si O Si O O O Si Si O O O O O O Si Si O O O O O O Si Si O O O O O Si Si O O O O Si O Si O Si O Hf Hf O Hf Hf Hf O O Hf Hf O O Hf Hf O Hf O O O O O O O Hf O Hf Hf O O O Hf O O O O O O Hf O O Hf O O O Hf O O O Hf O O O Hf O Hf O O O O O O O Hf Hf O Hf Hf O O O O Mg O Y O O O Mg Mg Mg Mg O Mg O O O O Y", "tags": "00010101010100010110011010101001110000010110100111100011001011001011111012222121222122121121212221111221221122111111122222211221112121211221211111111111111111111", "positions_angstrom": [[4.192, 7.309, 6.606], [10.113, 2.678, 7.282], [5.676, 0.878, 5.484], [3.644, 4.665, 12.883], [7.445, 2.252, 6.99], [3.824, 7.288, 12.322], [2.158, 2.069, 6.761], [4.754, 8.592, 12.036], [2.629, 6.923, 6.379], [3.758, 9.615, 14.323], [1.363, 6.406, 8.707], [2.226, 5.754, 11.013], [7.486, 5.762, 8.941], [6.693, 7.176, 8.827], [5.198, 10.013, 6.303], [8.55, 0.271, 10.156], [8.448, 8.192, 6.74], [7.542, 5.267, 10.502], [7.861, 8.446, 15.554], [10.499, 6.681, 6.339], [5.989, 3.708, 5.616], [3.54, 3.003, 10.78], [10.249, 4.957, 10.52], [3.377, 1.341, 7.556], [9.962, 0.057, 10.919], [1.363, 6.176, 7.079], [10.446, 1.306, 11.88], [5.959, 2.256, 6.366], [3.937, 8.128, 14.888], [1.162, 3.162, 7.442], [6.44, 9.789, 7.324], [0.457, 0.871, 13.361], [1.096, 5.426, 9.966], [7.348, 0.207, 11.235], [8.837, 1.728, 7.587], [5.156, 6.067, 6.247], [8.263, 9.516, 9.143], [6.666, 4.734, 7.986], [5.213, 7.354, 9.444], [10.395, 1.17, 14.855], [4.788, 8.552, 5.7], [5.779, 3.777, 11.602], [5.037, 5.959, 10.277], [4.737, 2.256, 7.466], [8.641, 9.459, 13.23], [1.644, 3.34, 8.998], [6.424, 5.077, 6.392], [7.229, 10.085, 12.742], [9.43, 8.461, 17.828], [6.206, 8.798, 12.705], [9.332, 2.402, 11.842], [8.926, 6.031, 8.257], [8.643, 1.626, 9.194], [3.774, 10.405, 6.972], [4.321, 3.318, 12.171], [6.102, 5.328, 11.361], [4.245, 7.67, 8.204], [7.83, 5.786, 5.892], [4.979, 8.606, 10.432], [1.404, 4.589, 6.756], [10.301, 7.921, 14.589], [9.115, 9.015, 14.729], [8.938, 6.659, 6.746], [8.978, 0.225, 6.974], [2.21, 9.938, 14.77], [2.813, 1.052, 9.054], [9.338, 2.335, 14.734], [2.346, 2.225, 10.074], [1.336, 1.777, 11.169], [2.857, 6.03, 12.485], [6.222, 6.14, 12.71], [8.029, 9.513, 7.532], [1.036, 1.686, 15.96], [9.363, 0.863, 23.032], [4.115, 8.696, 21.931], [0.617, 7.257, 23.455], [5.864, 0.861, 23.032], [2.75, 0.706, 16.318], [9.363, 6.112, 23.031], [4.095, 9.31, 19.724], [2.365, 7.58, 21.638], [7.613, 8.699, 21.934], [2.365, 6.109, 23.028], [3.858, 3.667, 19.879], [0.611, 4.817, 23.398], [0.614, 3.446, 21.929], [9.356, 4.829, 19.304], [7.609, 4.819, 23.404], [2.2, -0.283, 19.33], [7.876, 0.602, 18.765], [7.615, 2.011, 23.458], [7.186, 2.326, 16.213], [5.865, 2.332, 21.643], [3.937, 2.44, 16.09], [7.616, 7.261, 23.459], [4.114, 7.258, 23.457], [7.613, 3.449, 21.932], [2.319, 3.963, 17.702], [8.683, 4.025, 15.412], [5.99, 9.956, 19.254], [7.602, 8.841, 19.855], [2.364, 2.329, 21.637], [4.112, 2.008, 23.457], [6.038, 5.727, 14.708], [7.609, -0.43, 23.407], [9.352, -0.39, 21.447], [0.338, 0.721, 18.922], [6.364, 3.884, 14.461], [0.617, 2.008, 23.456], [2.36, -0.395, 21.446], [2.286, 5.096, 19.387], [9.194, 3.532, 17.663], [7.502, 5.87, 16.078], [4.216, 2.883, 18.097], [0.595, 3.618, 19.806], [4.409, 5.709, 15.805], [3.887, 6.216, 18.915], [0.615, 8.696, 21.93], [9.363, 7.584, 21.643], [5.86, -0.391, 21.447], [0.611, -0.433, 23.4], [4.114, 3.447, 21.93], [2.361, 4.855, 21.445], [5.98, 8.513, 17.755], [5.881, 3.934, 18.031], [5.864, 6.11, 23.031], [5.858, 4.858, 21.445], [7.707, 7.548, 17.367], [6.741, 0.718, 13.746], [0.741, 8.819, 19.762], [4.115, -0.433, 23.402], [7.764, 3.568, 19.873], [5.865, 7.582, 21.643], [5.471, 1.308, 18.516], [9.352, 4.859, 21.446], [5.698, 1.951, 14.847], [7.352, 2.475, 18.17], [9.364, 2.334, 21.643], [2.364, 0.86, 23.03], [9.391, 9.893, 19.298], [4.114, 4.816, 23.401], [0.509, 6.057, 18.994], [7.817, 6.096, 18.832], [2.719, 1.38, 18.274], [0.699, 2.504, 18.098], [1.762, 6.257, 13.653], [3.97, 7.556, 17.155], [3.891, 9.795, 12.711], [0.042, 4.825, 15.562], [4.376, 2.221, 13.284], [8.95, 4.213, 11.781], [1.737, 7.981, 14.911], [5.91, 5.283, 19.456], [0.727, 7.682, 17.957], [4.544, 0.155, 15.302], [10.273, 6.08, 14.062], [2.464, 9.403, 17.481], [9.767, -0.185, 15.48], [1.914, 6.874, 16.566], [8.797, 4.964, 13.577], [2.248, 4.87, 15.72]]}, "run_times": ["melt and quench of 2 cells with the learned potential PET-MAD, 64 runs (161 atoms): 2,203 to 5,291 s each on 4 vCPUs (AMD EPYC, Intel Xeon).", "r²SCAN relaxation, 128 runs (161 atoms): 107 to 1,640 s each on 16 vCPUs (AMD EPYC, Intel Xeon).", "HSE06 single point, 4 runs (161 atoms): 355 to 599 s each on 16 vCPUs (AMD EPYC)."]}